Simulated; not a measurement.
{"material": "amorphous In₇₆Ga₂₄ oxide", "family": "amorphous oxide semiconductors", "design": {"base": "In", "second": "Ga", "second_percent": 24, "third": null, "third_percent": 0, "fourth": null, "fourth_percent": 0}, "nominal_atomic_percent": {"Ga": 9.6, "In": 30.4, "O": 60.0}, "method": "The learned potential PET-MAD-S 1.6 cooled 6 melts of about 100 atoms (starting temperature 3300 to 3900 K) at 73 to 240 K/ps, with its pressure corrected to DFT's, to 45% of their starting temperature, and then to 300 K in a few ps. r²SCAN+rVV10 then relaxed each glass's atoms and volume at 0 K. Springs kept the hot anions from pairing. So fast a quench leaves more disorder than a real glass has, and the composition may really crystallise or unmix. VASP then calculated the cells in r²SCAN+rVV10 at one k-point, without spin. A cell counts as relaxed if no force is over 0.15 eV/Å. A learned potential proposes how the ions follow a strain or a field, and directions in which it slides are pinned. That can leave one cell's modulus a fifth too high. The moduli are Voigt's averages, an upper bound. Neighbours are counted within 1.32 times the cation's usual distance to its three nearest anions, and their means are over the cations. The mean bond length averages each kind of bond's median. The formation energy is from the elements' crystals and molecules, whose runs had their own cutoff and k-meshes, with no correction. The electrons' responses are plain r²SCAN's. ε∞ is from our DFT code, by perturbation theory on a 3×3×3 mesh, with the cells as VASP had relaxed them. The ions' part of κ is VASP's, with Born charges from a finite field at one k-point. The spectrum is VASP's, of independent electrons on a 3×3×3 mesh, with the empty bands raised by HSE06's shift. Tauc's line is fitted where α is 30,000 to 200,000 per cm, and no gap is given where it ends well below the cells' lowest transitions. The index is at 633 nm, from our DFT code's ε∞, with that spectrum's dispersion.", "check_against_measurements": {"summary": "Against measurements on dense films and bulk glasses of oxides and oxynitrides, this method's mean error, and its root-mean-square error in a change, were: density 1% low and 5% (45 cases); Young's modulus 18% low and 21% (29 cases); index 1% high and 3% (34 cases); dielectric constant κ 3% low and 37% (76 cases); Tauc gap 13% low and 23% (31 cases, and 1 with no value). Over amorphous materials of all sorts, they were 1% high and 2% for 50 bond lengths, and 1% high and 13% for 53 coordination numbers. No formation energy or thermal conductivity was compared. Those cases had ε∞ from VASP's finite field at one k-point, so the index and κ with our DFT code's ε∞ haven't been compared with measurements.", "properties": {"density": {"bar": "met", "least_change_taken_as_resolved": "12%"}, "Young's modulus": {"bar": "missed, with an error in a change of 21% (23% among films), against a bar of 11% and 64% for predicting no change", "least_change_taken_as_resolved": "26%"}, "refractive index": {"bar": "missed, with an error in a change of 4.1% among films, against a bar of 3.5% and 19% for predicting no change", "least_change_taken_as_resolved": "7%"}, "dielectric constant κ": {"bar": "missed, with an error in a change of 37% (45% among films), against a bar of 15% and 90% for predicting no change", "least_change_taken_as_resolved": "57%"}, "mean bond length": {"bar": "missed, with an error in a change of 2.7% among films, against a bar of 2% and 22% for predicting no change", "least_change_taken_as_resolved": "4%"}, "mean coordination number": {"bar": "missed, with an error in a change of 13% (15% among films), against a bar of 10% and 69% for predicting no change", "least_change_taken_as_resolved": "17%"}}}, "density_g_per_cm3": {"mean": 6.542, "standard_error": 0.057, "cells": 6}, "youngs_modulus_gpa": {"mean": 107.82, "standard_error": 2.708, "cells": 6}, "refractive_index": {"mean": 2.145, "standard_error": 0.011, "cells": 4}, "static_dielectric_constant": {"mean": 14.768, "standard_error": 0.519, "cells": 4}, "mean_coordination": {"mean": 5.417, "standard_error": 0.06, "cells": 6}, "mean_bond_length_angstrom": {"mean": 2.111, "standard_error": 0.004, "cells": 6}, "formation_energy_ev_per_atom": {"mean": -1.824, "standard_error": 0.005, "cells": 6}, "reuss_lower_bound_on_youngs_modulus_gpa": 97.138, "neighbours": {"Ga": {"O": {"number": 4.621, "median_distance_angstrom": 1.904}}, "In": {"O": {"number": 5.67, "median_distance_angstrom": 2.164}}, "O": {"Ga": {"number": 0.744, "median_distance_angstrom": 1.904}, "In": {"number": 2.867, "median_distance_angstrom": 2.164}}}, "notes_on_the_results": {"remarks": ["1 of the 6 melts showed Bragg peaks at first, and ended amorphous only when cooled again, faster.", "HSE06's highest filled and lowest empty levels at Γ, which may be a defect's, lie 2.27, 2.21, 2.32, 2.13 eV apart in the cells. It puts the six levels on each side of the gap 1.09 eV further apart, on average, than r²SCAN does.", "No Tauc gap is given, since the fitted line ends below the cells' lowest transitions.", "The cells' own indices are 2.158, 2.159, 2.111, 2.153, and those cells' mean density is 6.528 g/cm³."]}, "run_times": ["r²SCAN response to a field in our DFT code, 4 runs (100 atoms): 27 to 32 s each on one H100."]}